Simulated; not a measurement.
{"formula": "Sr3Au3Al", "space_group": "C2/m", "property": "relaxed structure and formation energy", "method": {"name": "r²SCAN", "program": "our DFT code", "known_error": "On alloys and other crystals with few anions or none in our tests, it missed measured formation enthalpies by 0.05 eV per atom and volumes by 1.5% on average. Its competing phases and elements may have used any of our builds. Put on one zero, their energies agreed within 0.13 meV per atom in nine of ten, but about one magnetic run in fifty ended in another state."}, "notes": ["A learned potential took the relaxation's first steps, and DFT finished it. No distortion of lower symmetry was looked for, except any that an order of spins or orbitals brings, so the crystal may be unstable against one.", "The values with spin–orbit coupling rest on a further run, with no atom moved. All the others leave it out. In our tests on six compounds, our DFT code and VASP differed by 0.01 eV per atom on average in the coupling's effect on the formation energy.", "The hull is built from a list of measured and predicted phases of these elements, in the same method. Most of those were relaxed by a learned potential and then loosely by DFT, which in a few left the potential's cell as it was.", "In our tests the cohesive energies of 22 transition metals missed by 0.4 eV per atom on average, and a compound carries its elements' errors in proportion.", "The states at the Fermi level are averaged over about 0.1 eV.", "A label such as Sr1 counts that element's sites, in the structure's order.", "The formation energy is relative to fcc Sr (ferromagnetic in r²SCAN, unlike the real metal; the moments lower that metal by about 8 meV per Sr atom), fcc Au and fcc Al.", "Our list of phases has no other structure of this formula, so none was compared."], "structure": {"cell": {"a": 11.846, "b": 4.455, "c": 15.591, "beta": 110.67}, "sites": [["Sr", "4i", 0.019, 0, 0.3848], ["Sr", "4i", 0.1019, 0, 0.921], ["Sr", "4i", 0.2431, 0, 0.2326], ["Au", "4i", 0.3549, 0, 0.4551], ["Au", "4i", 0.3876, 0, 0.9217], ["Au", "4i", 0.4522, 0, 0.7543], ["Al", "4i", 0.2602, 0, 0.5881]], "relaxed_in": "r²SCAN", "before_relaxation": {"source": "a calculated one from the Alexandria database", "space_group": "C2/m", "cell": {"a": 11.937, "b": 4.472, "c": 15.722, "beta": 110.76}, "sites": [["Sr", "4i", 0.0184, 0, 0.3844], ["Sr", "4i", 0.1015, 0, 0.9207], ["Sr", "4i", 0.2434, 0, 0.2321], ["Au", "4i", 0.3557, 0, 0.455], ["Au", "4i", 0.3857, 0, 0.9215], ["Au", "4i", 0.4525, 0, 0.7539], ["Al", "4i", 0.2615, 0, 0.5892]]}}, "values": {"formation_energy_eV_per_atom": -0.733, "energy_above_hull_meV_per_atom": 29, "cohesive_energy_eV_per_atom": 3.48, "band_gap_eV": 0.0, "states_at_fermi_level_per_eV_per_atom": 0.61, "unenhanced_sommerfeld_coefficient_mJ_per_K2_per_mol_of_atoms": 1.43, "density_g_per_cm3": 7.6, "volume_Å3_per_atom": 27.5, "magnetic_order": "none", "formation_energy_with_spin_orbit_eV_per_atom": -0.745, "band_gap_with_spin_orbit_eV": 0.0, "states_at_fermi_level_with_spin_orbit_per_eV_per_atom": 0.6, "dimensions_of_bonding": 3, "is_polar": false, "nearest_neighbours_Å": {"Au–Al": 2.57, "Au–Au": 2.91, "Sr–Au": 3.21}, "neighbours": {"Sr1": "7 Au at 3.21 to 3.74 Å, 4 Al (2 at 3.35, 1 at 3.44 and 1 at 3.48 Å) and 3 Sr (1 at 3.77 and 2 at 3.97 Å)", "Sr2": "7 Au (2 at 3.28, 3 at 3.38 and 2 at 3.41 Å) and 6 Sr at 3.94 to 4.15 Å", "Sr3": "6 Au at 3.24 to 3.54 Å, 2 Al at 3.58 Å and 6 Sr (1 at 3.94, 2 at 3.97 and 3 at 4.14 Å)", "Au1": "3 Al (2 at 2.57 and 1 at 2.68 Å), 1 Au at 3.22 Å and 5 Sr (1 at 3.25, 2 at 3.29 and 2 at 3.38 Å)", "Au2": "2 Au at 2.91 and 2.97 Å and 7 Sr (2 at 3.24, 2 at 3.28 and 3 at 3.38 Å)", "Au3": "1 Al at 2.78 Å, 1 Au at 2.97 Å and 7 Sr at 3.21 to 3.54 Å", "Al": "4 Au (2 at 2.57, 1 at 2.68 and 1 at 2.78 Å), 6 Sr at 3.35 to 3.58 Å and 2 Al at 3.48 Å"}, "lowest_mixture_of_other_formulas": [{"formula": "SrAu", "space_group": "P2_1/m", "share_of_atoms": 0.571, "formation_energy_eV_per_atom": -0.822, "structure_is_from": "the Materials Project"}, {"formula": "SrAuAl", "space_group": "P2_13", "share_of_atoms": 0.429, "formation_energy_eV_per_atom": -0.682, "structure_is_from": "Alexandria"}], "energy_above_that_mixture_meV_per_atom": 29}, "notes_on_the_results": {"notes": ["The relaxed crystal is itself among the listed phases, one from Alexandria.", "No lower state came from starting with parallel spins."]}, "run_times": {"relaxation_and_ground_state": ["The learned potential PET-MAD, first guess at the structure, which DFT may not use (14 atoms): 15 s on 4 vCPUs (AMD EPYC).", "Our DFT code, r²SCAN single point (14 atoms, 25 k-points, spin-polarised): 29 s on 4 vCPUs (AMD EPYC).", "Our DFT code, r²SCAN single point, 4 runs (14 atoms): from 8 s (108 k-points, light settings) to 20 s (288 k-points) on 16 vCPUs (AMD EPYC), summing to 59 s.", "Our DFT code, r²SCAN relaxation (14 atoms, 120 k-points, 4 steps): 18 s on 16 vCPUs (AMD EPYC).", "Our DFT code, r²SCAN single point with band energies (14 atoms, 120 k-points, bands at 215 k-points): 32 s on 16 vCPUs (AMD EPYC).", "Our DFT code, r²SCAN single point with density of states (14 atoms, 64 k-points, 512-point k-mesh for the density of states): 19 s on 16 vCPUs (AMD EPYC).", "Our DFT code, r²SCAN+SOC single point with density of states (14 atoms, 64 k-points, 512-point k-mesh for the density of states): 66 s on 16 vCPUs (AMD EPYC).", "Together these used 55 vCPU-minutes."]}}